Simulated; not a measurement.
{"formula": "LiTlIrF6", "space_group": "C2/c", "property": "magnetic ground state among collinear orders", "method": {"name": "r²SCAN", "program": "The DFT code, and the DFT code for spin–orbit coupling, in r²SCAN's locally collinear form", "known_error": "On insulators without a U in our tests, it told rightly whether a magnet has a net moment or is an antiferromagnet in 124 of 135, missed measured ordered moments by 0.4 μB on average, and gave an order to 9 of 22 that really have none. Its competing phases and elements may have used any of our builds. Put on one zero, their energies agreed within 0.13 meV per atom in nine of ten, but about one magnetic run in fifty ended in another state."}, "notes": ["The moments are spins alone, and a site's is that within a sphere whose radius is about 0.4 of its atom's shortest bond. That holds only a third to three quarters of a 4d or 5d ion's spin.", "A label such as F1 counts that element's sites, in the structure's order.", "The values with spin–orbit coupling rest on a further run, with no atom moved and the spins started along c. All the others leave it out.", "The ground state's two gaps alone don't show whether spin–orbit coupling has inverted the bands.", "The magnetic orders were compared without spin–orbit coupling, which is strong on Ir, and can change which is lowest."], "caution": "Some of these results are doubtful; see the notes after them.", "structure": {"cell": {"a": 5.338, "b": 8.963, "c": 12.263, "beta": 90.86}, "sites": [["Li", "4e", 0, 0.3179, 0.25], ["Tl", "4a", 0, 0, 0], ["Ir", "4e", 0, 0.6599, 0.25], ["F", "8f", 0.1397, 0.4985, 0.3365], ["F", "8f", 0.1723, 0.195, 0.8395], ["F", "8f", 0.1915, 0.1702, 0.3378]], "relaxed_in": "r²SCAN", "starting_structure": "a calculated one from the Alexandria database"}, "values": {"magnetic_order": "antiferromagnetic", "kind_of_order_is_decided_in_this_method": false, "net_moment_μB_per_formula_unit": 0.0, "site_moments_μB": {"Ir": [0.5, -0.5], "F1": [0.05, -0.05], "F2": [0.07, -0.07]}, "with_spin_orbit": {"sizes_of_spin_moments_μB": {"Ir": 0.03}}, "without_it_on_the_same_k_points": {"sizes_of_spin_moments_μB": {"Ir": 0.51}}, "list_of_orders_from_another_structure_or_filling": [{"order": "the ground state's order (spins opposed in 2/3 of the Ir–Ir pairs at 5.25 Å and half at 6.80 Å)", "energy_meV_per_magnetic_atom": -91}, {"order": "spins opposed in 2/3 of the Ir–Ir pairs at 5.25 Å and 2/3 at 6.80 Å", "energy_meV_per_magnetic_atom": -80}, {"order": "spins opposed in 2/3 of the Ir–Ir pairs at 5.25 Å and 1/3 at 6.80 Å", "energy_meV_per_magnetic_atom": -80}, {"order": "parallel spins", "energy_meV_per_magnetic_atom": 0}]}, "ground_state": {"method": "r²SCAN", "program": "The DFT code, and the DFT code for spin–orbit coupling, in r²SCAN's locally collinear form", "energy_above_hull_meV_per_atom": 32}, "notes_on_the_results": {"notes": ["By their coarse meshes of k-points, the list's energies can be several meV off.", "The crystal's relaxation began in space group P-31c with 18 atoms in the primitive cell, and didn't keep that symmetry.", "The magnetic order is undecided, since the lowest states are too close to rank with confidence. One of them has a net moment of 1.0 μB per formula unit, and the values are for another. Spins are opposed in half of the Ir–Ir pairs at 5.22 Å and in all at 5.34 Å.", "This is the lowest state found from nine collinear starts. The list's distances and energies, per Ir, are from rougher runs with fewer k-points, on the structure to which parallel spins first relaxed. With the two compared states relaxed and with the full k-points, this state lies 0.3 meV per Ir below parallel spins. The list leaves out further states, from +8.9 up. In the list, the state at 0 is a metal.", "The starting structure's symmetry leaves electrons in a partly filled degenerate level, which this order's lower symmetry splits. Parallel spins weren't found with the same distortion, so the small difference between the two may hold more than a coupling of the spins.", "The list is from before parallel spins gained 111 meV per Ir, so its differences hold much of that gain, and aren't couplings of the spins.", "Without a U, the gap in r²SCAN of a compound with moments on an open d shell can be several times too narrow.", "The two runs' gaps are 0.80 eV with the coupling and 0.57 eV without it. The gap with the coupling is given as it stands, so its difference from the ground state's own gap includes the change of PAW data. The spins' common axis was held where it started, and another may be lower in energy.", "With spin–orbit coupling, Ir's spin density can point many ways within each atom, and r²SCAN has no unique form for that. The run with it takes the locally collinear form, which follows the spin's direction at each point. The gap and Ir's spin can depend strongly on that choice, and on the code. The projected form, which is the DFT code's default and takes only the spin along one axis, tends to give narrower gaps, and the multicollinear form wider ones. None is known to be the most accurate.", "The integral of the spin density's size, whatever its direction, is 1.07 μB per formula unit with the coupling and 1.07 without it."]}}